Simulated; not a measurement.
{"formula": "Ta2Te3", "space_group": "C2/m", "property": "Raman spectrum", "method": {"name": "harmonic modes at Γ, from force constants by displacements in r²SCAN+rVV10", "program": "The DFT code, with our own scripts for the modes and their symmetries", "known_error": "In our tests on 8 metals, half of 23 measured Raman lines were met within 2.1%, but three were 13 to 15% off."}, "notes": ["Only a few kinds of bond are examined in naming a mode's motion, so it may also stretch others.", "The lines' areas aren't calculated.", "The k-points can move a metal's low modes far: in our tests a denser mesh raised one by half in one metal, and made a large imaginary one real in another.", "The values leave out spin–orbit coupling."], "caution": "Some of these results are doubtful; see the notes after them.", "values": {"lines_allowed_by_symmetry": 15, "strongest_line_cm-1": null, "strongest_line_percent_of_area": null, "strongest_line_efficiency_1e-9_per_cm_per_sr": null, "total_efficiency_1e-9_per_cm_per_sr": null, "lines": [{"frequency_cm-1": 50, "symmetry": "Ag", "kinetic_energy_and_motion": "Te 52%, Ta 48%"}, {"frequency_cm-1": 59, "symmetry": "Bg", "kinetic_energy_and_motion": "Te 62%, Ta 38%"}, {"frequency_cm-1": 79, "symmetry": "Ag", "kinetic_energy_and_motion": "Te 69%, Ta 31%"}, {"frequency_cm-1": 101, "symmetry": "Ag", "kinetic_energy_and_motion": "Te 63%, Ta 37%"}, {"frequency_cm-1": 105, "symmetry": "Bg", "kinetic_energy_and_motion": "Ta 80%, Te 20%"}, {"frequency_cm-1": 107, "symmetry": "Bg", "kinetic_energy_and_motion": "Te 97%"}, {"frequency_cm-1": 108, "symmetry": "Ag", "kinetic_energy_and_motion": "Te 82%, Ta 18%"}, {"frequency_cm-1": 117, "symmetry": "Bg", "kinetic_energy_and_motion": "Te 83%, Ta 17%"}, {"frequency_cm-1": 134, "symmetry": "Ag", "kinetic_energy_and_motion": "Ta 64%, Te 36%"}, {"frequency_cm-1": 141, "symmetry": "Ag", "kinetic_energy_and_motion": "Te 75%, Ta 25%"}, {"frequency_cm-1": 151, "symmetry": "Bg", "kinetic_energy_and_motion": "Ta 62%, Te 38%; stretches Ta–Te"}, {"frequency_cm-1": 170, "symmetry": "Ag", "kinetic_energy_and_motion": "Te 85%"}, {"frequency_cm-1": 176, "symmetry": "Ag", "kinetic_energy_and_motion": "Ta 60%, Te 40%; stretches Ta–Te"}, {"frequency_cm-1": 192, "symmetry": "Ag", "kinetic_energy_and_motion": "Ta 51%, Te 49%; stretches Ta–Te"}, {"frequency_cm-1": 216, "symmetry": "Ag", "kinetic_energy_and_motion": "Ta 52%, Te 48%; stretches Ta–Te"}], "optical_modes_by_where_symmetry_allows_them": {"Raman": "10Ag + 5Bg", "infrared": "4Au + 8Bu"}}, "structure": {"cell": {"a": 14.673, "b": 3.518, "c": 12.294, "beta": 123.47}, "sites": [["Ta", "4i", 0.0835, 0, 0.1448], ["Ta", "4i", 0.2721, 0, 0.6117], ["Te", "4i", 0.0695, 0, 0.361], ["Te", "4i", 0.3104, 0, 0.2878], ["Te", "4i", 0.3968, 0, 0.0277]], "relaxed_in": "r²SCAN+rVV10", "starting_structure": "a measured one from the Crystallography Open Database"}, "ground_state": {"method": "r²SCAN+rVV10", "program": "dft", "energy_above_hull_meV_per_atom": 0, "magnetic_order": "none"}, "notes_on_the_results": {"notes": ["In r²SCAN+rVV10 the crystal has no gap, so any laser would be in resonance.", "A separate calculation of its harmonic spectrum, by frozen waves, found no imaginary mode at its own wavevectors.", "The remaining notes are on the crystal's structure and ground state.", "Learned potentials relaxed some other structures of this formula and put them higher, and DFT didn't calculate them, so one may still be lower."]}, "run_times": {"this_property": ["r²SCAN+rVV10 finite-difference Γ-point phonons with their ground state (10 atoms, 400 k-points): 13 min on 16 vCPUs (AMD EPYC)."]}}